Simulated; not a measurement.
{"formula": "Ba2AlO3F", "space_group": "P4/nmm", "property": "Bader charges", "method": {"name": "r²SCAN, with Bader's analysis of the density", "program": "our DFT code", "known_error": "In our tests on over 100 crystals, our DFT code's and VASP's mean charges of an element differed by 0.01 e in the median, and by about 0.3 e at most, in perchlorates, where our DFT code's match a calculation with all the electrons."}, "notes": ["Sites are numbered by element in the order of the structure's list, and are given only where an element's atoms differ by 0.05 e or more.", "A Bader charge is not an oxidation state: in a salt it's usually smaller, and in an alloy it also counts how the atoms share the space.", "Our own script averages the atoms' charges, and gives any maximum of the density on a bond between two like atoms of a non-metal or metalloid to those atoms.", "The remaining notes are on the crystal's structure and ground state.", "The gap in r²SCAN is typically 20 to 30% too narrow, by our tests."], "values": {"mean_charges_e": {"Ba": 1.56, "Al": 2.55, "O": -1.6, "F": -0.87}, "charges_of_unlike_sites_e": {"Ba1": 1.53, "Ba2": 1.6}, "mean_basin_volumes_Å3": {"Ba": 22.4, "Al": 3.7, "O": 13.9, "F": 15.6}}, "structure": {"origin_choice": 2, "cell": {"a": 3.856, "c": 14.213}, "sites": [["Ba", "2c", 0.25, 0.25, 0.102], ["Ba", "2c", 0.25, 0.25, 0.3767], ["Al", "2c", 0.25, 0.25, 0.776], ["O", "2c", 0.25, 0.25, 0.9032], ["O", "4f", 0.75, 0.25, 0.248], ["F", "2c", 0.25, 0.25, 0.5742]], "relaxed_in": "r²SCAN", "starting_structure": "a calculated one from the Open Quantum Materials Database"}, "ground_state": {"method": "r²SCAN", "program": "our DFT code", "energy_above_hull_meV_per_atom": 88, "magnetic_order": "none"}, "run_times": {"this_property": ["Our DFT code, r²SCAN single point with Bader charges (14 atoms, 196 k-points): 14 s on 4 vCPUs (AMD EPYC)."]}}